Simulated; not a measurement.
{"property": "core-level binding energies and their shifts (XPS)", "surface": "hydroxylated α-Al₂O₃(0001), with 15.3 bridging OH per nm²", "species": "What this step leaves on the surface.", "step": "Later ligand exchange, on hydroxylated α-Al₂O₃(0001), with 15.3 bridging OH per nm²: first SiMe₂(NMe₂)₂ binds at O–H and loses NMe₂ as HNMe₂; and in this step the grafted group loses NMe₂ as HNMe₂ to another O–H", "equation": "O–H* + O–SiMe₂(NMe₂)* → (O)₂SiMe₂* + HNMe₂", "notation": "A star marks what is bound to the surface. The atoms before a grafted atom count the surface's hydrogens that its ligands have taken, and it may be bonded to more. Me is methyl and NMe₂ is dimethylamido.", "molecules": ["SiMe₂(NMe₂)₂, bis(dimethylamino)dimethylsilane", "HNMe₂, dimethylamine"], "structure_from": "r²SCAN+rVV10 in our DFT code relaxed it, after a search with a learned potential. In that functional the step's energy is +0.53 eV, where a negative one is downhill. That doesn't show that the step occurs, and the product may have lower forms.", "series": ["Core levels after a step on several surfaces: first SiMe₂(NMe₂)₂ binds at X–H and loses NMe₂ as HNMe₂; and in this step the grafted group loses NMe₂ as HNMe₂ to another X–H, changing the surface", "Core levels after a step on hydroxylated α-Al₂O₃(0001), with 15.3 bridging OH per nm²: first a precursor of Si binds at O–H and loses NMe₂ as HNMe₂; and in this step the grafted group loses NMe₂ as HNMe₂ to another O–H, changing the rest of the precursor", "Core levels after a step on hydroxylated α-Al₂O₃(0001), with 15.3 bridging OH per nm²: SiMe₂(NMe₂)₂ loses one NMe₂ after another, the first as it arrives from the gas, changing the number of ligands already lost"], "slab": "The slab was cut from the bulk crystal, with 4 Al–O₃–Al layers, of which the lowest is held. Each outer Al was replaced by three H. Its back is bare and relaxed. Here its cell has 49 Al, 84 O, 25 H, Si and 2 C in all, on 1.37 nm², which makes 0.73 of the added species per nm².", "definition": "A binding energy is the energy that takes one electron out of that atom's core shell, with the other electrons relaxed and the nuclei held, as in the main line of an X-ray photoelectron spectrum (XPS). It counts from the clean face's vacuum level, with the substrate's own lines held where they are on the clean face, as spectra are aligned in practice. A measured spectrum counts from the sample's Fermi level, and so lies several eV lower, so it's the distances between the lines here, the substrate's included, that compare with one. A shift is this line less the other, so that a positive one is a higher binding energy. Its initial-state part is the change in the depth of the shell's Kohn–Sham level without a hole, and its final-state part is the rest, which is negative where the hole is better screened. Satellites, multiplets and vibrations are left out.", "method": "Plane-wave PAW DFT in VASP 6.6.1, in r²SCAN, HSE06 and PBEsol, all on that one structure, with a cutoff of 450 eV, real-space projectors, Gaussian smearing of 0.05 eV, the Γ point, and the Coulomb kernel cut off across the vacuum. The PAW files are Al_GW, O, H, Si_GW and C. Each energy is the difference of two self-consistent total energies, with and without the hole (ΔSCF). The hole is spherical and has no spin, and the rest of the core is frozen. The runs have no spin. The electron leaves the slab. Our own classical correction turns the thin slab, with a hole in every cell, into a thick solid with one hole. It treats the hole as a charge in a layered dielectric (after Komsa and Pasquarello, Phys. Rev. Lett. 110, 095505, 2013), whose permittivity is the slab's own answer to a field in r²SCAN. With a hole the bands' fillings are held, with few or no empty bands, so VASP's warnings of too few bands and of their order are expected. The energy is minimised until a step gains under 3 meV, or for at most 16 steps (twice, if those still gain over 30), in PBEsol from the ground state's orbitals, and then in each other functional from the last one's. That aims at the state which grows out of the ground state, though where the hole pulls an empty level down, electrons can drift into it. Charges are Bader's, from critic2, and count the hole's own. They're only a rough guide to a shift, since a hole makes its atom's basin swell, and the border between two atoms of one element moves easily. So a species' gain of Bader electrons overstates what the hole draws from the slab, most of all where its atom is bonded to the surface. A bond here is a distance within about 0.4 Å of the sum of two covalent radii. For H that is 0.3 Å, so a line's fragment may be named without an H that bridges to the surface.", "scale": "The calculation gives only differences, so each functional is made to match one measured line of each element, which no shift depends on: Si 2p3/2 at 107.1 eV in SiH4 gas (our estimate from the 107.3 eV that Ozaki et al., 2016 give for Si 2p, which we take for the doublet's centre); C 1s at 290.84 eV in CH4 gas (as given by Wang and Chong, 2025); O 1s at 539.9 eV in H2O gas (as given by Ozaki et al., 2016); Al 2p3/2 at 72.7 eV from the Fermi level in aluminium (as given by Preobrajenski et al., 2021), with HSE06 made to match r²SCAN on AlCl3 gas instead. ", "known_errors": "Our lab check was on OH, water and small molecules on oxides, half of them on TiO₂. r²SCAN missed 14 measured shifts between two lines of one element in one sample by 0.30 eV on average, or 11% of their mean size (HSE06 by 0.31 eV and PBEsol by 0.29 eV), and by 1.1 at most, and had the right sign in 14 of the 14 of 0.2 eV or more. It missed 4 distances between lines of unlike elements by 0.34 eV on average, or 0.16% (HSE06 by 0.26 eV and PBEsol by 0.53 eV), and by 0.5 at most. That met our own marks. It had no case like this one, with such a species on this sort of substrate, so these values' errors may be larger. The scale of Al is set in a metallic crystal, and carries over to other materials less well. On such scales r²SCAN's binding energies of gases were off from measurements by -0.1 to +0.1 eV for Sn, -1.2 to -0.3 eV for Ti, -1.1 to -0.3 eV for Cr, +0.3 to +0.4 eV for Fe and +0.2 to +0.9 eV for Co (at most 0.3%), and no other element was tested. A distance between such a line and another element's has that error too, and shifts between like compounds should be surer. On the molecules by which we chose the PAW files, r²SCAN's shifts differed on average from those of all-electron PySCF, whose whole core relaxes, by 0.18 eV for Si (7%; 6 molecules; 0.11 eV in the final-state part alone), 0.05 eV for C (1%; 10 molecules; 0.03 eV in the final-state part alone), 0.03 eV for O (2%; 8 molecules; 0.05 eV in the final-state part alone) and 0.15 eV for Al (6%; 6 molecules; 0.09 eV in the final-state part alone). In tests on a few insulators and semiconductors, a line moved by 0.03 eV on average and 0.16 at most with the holes twice as far apart, at the same coverage (21 holes, in PBEsol); by 0.03 eV on average and 0.10 at most with a thicker slab (9 holes, in PBEsol); by 0.01 eV on average and 0.08 at most with a finer k-mesh (15 holes, in PBEsol); by 0.03 eV on average and 0.13 at most with a cutoff of 600 eV and exact projectors (9 holes, in r²SCAN). Between our thin slabs of one compound, the distance of the substrate's own lines from each other varies by up to about 0.4 eV (0.7 in SrTiO₃). No shift of a surface species from a free molecule was checked against measurements, and such a one also has the error of the face's vacuum level. The lines are for this coverage, and include the field of the species in the other cells. In three PBEsol tests outside metals, a quarter of the coverage moved a line by 0.14 to 0.37 eV, or 14 to 27% of the species' change to the vacuum level. A line also depends on its structure: bonds 0.02 Å shorter moved one molecule's Hf 4f by 0.22 eV.", "substrate": {"about": "Its own lines are of a hole on one atom near the clean slab's middle, which is only 4 Å under its outermost atoms, moved by their initial-state shifts to the mean of that element's atoms there.", "binding_energy_eV": {"Al 2p3/2": {"r²SCAN": 77.52, "HSE06": 77.42, "PBEsol": 77.28}, "O 1s": {"r²SCAN": 534.24, "HSE06": 534.16, "PBEsol": 534.34}}, "standard_deviation_of_those_atoms'_levels_in_r²SCAN_eV": {"Al": 0.13, "O": 0.04}, "electronic_permittivity_in_the_slab's_middle_in_r²SCAN": 3.2, "change_of_the_vacuum_level_from_the_clean_face's_in_r²SCAN_eV": 0.32}, "lines": [{"line": "Si 2p3/2", "atom": "Si1", "which_is": "Si in C2H6Si, bonded to 2 C, and to 2 O of the surface", "atoms_like_it_with_itself": 1, "bond_lengths_ang": {"C": [1.88, 1.88], "surface O": [1.64, 1.66]}, "height_over_the_clean_face's_outermost_heavy_atom_ang": 1.3, "binding_energy_eV": {"r²SCAN": 105.19, "HSE06": 105.2, "PBEsol": 105.1}, "shifts": [{"from": "free SiMe2(NMe2)2's Si bonded to 2 N and 2 C", "eV": {"r²SCAN": -0.75, "HSE06": -0.77, "PBEsol": -0.8}, "initial-state_part_in_r²SCAN_eV": -0.12, "final-state_part_in_r²SCAN_eV": -0.63}], "in_r²SCAN": {"bader_charge_without_and_with_the_hole_e": [3.0, 2.52], "species'_gain_of_bader_electrons_with_the_hole": 0.42, "correction_for_the_hole's_images_already_included_eV": 2.39}}, {"line": "C 1s", "atom": "C2", "which_is": "C in C2H6Si, bonded to 3 H and Si", "atoms_like_it_with_itself": 2, "bond_lengths_ang": {"H": [1.09, 1.09, 1.09], "Si": [1.88]}, "height_over_the_clean_face's_outermost_heavy_atom_ang": 2.5, "binding_energy_eV": {"r²SCAN": 288.13, "HSE06": 288.15, "PBEsol": 288.17}, "shifts": [{"from": "free SiMe2(NMe2)2's C bonded to 3 H and Si", "eV": {"r²SCAN": -1.45, "HSE06": -1.45, "PBEsol": -1.46}, "initial-state_part_in_r²SCAN_eV": -0.7, "final-state_part_in_r²SCAN_eV": -0.75}], "in_r²SCAN": {"bader_charge_without_and_with_the_hole_e": [-0.68, -1.38], "species'_gain_of_bader_electrons_with_the_hole": 0.12, "range_of_the_like_atoms'_initial-state_shifts_from_this_one_eV": [0.0, 0.08], "correction_for_the_hole's_images_already_included_eV": 2.53}}, {"line": "O 1s", "atom": "O3", "which_is": "surface O bonded to 2 Al, and to Si of the species", "atoms_like_it_with_itself": 2, "bond_lengths_ang": {"Al": [1.81, 2.03], "species Si": [1.64]}, "height_over_the_clean_face's_outermost_heavy_atom_ang": 0.1, "binding_energy_eV": {"r²SCAN": 534.72, "HSE06": 534.63, "PBEsol": 534.8}, "shifts": [{"from": "the substrate's own line", "eV": {"r²SCAN": 0.48, "HSE06": 0.47, "PBEsol": 0.45}, "initial-state_part_in_r²SCAN_eV": 0.15, "final-state_part_in_r²SCAN_eV": 0.33}], "in_r²SCAN": {"bader_charge_without_and_with_the_hole_e": [-1.65, -0.94], "range_of_the_like_atoms'_initial-state_shifts_from_this_one_eV": [0.0, 0.12], "correction_for_the_hole's_images_already_included_eV": 2.25}}], "agreement_of_the_functionals": {"shifts_whose_sign_they_agree_on": 3, "shifts_whose_sign_they_disagree_on": 0, "their_mean_span": "0.03 eV, or 4% of the shifts' mean size"}, "clean_face's_top_atoms'_binding_energies_in_r²SCAN_eV": ["O bonded to H and 2 Al, 0.0 Å deep: 535.89", "O bonded to 4 Al, 2.2 Å deep: 534.48"], "structure": {"about": "In Å, with z along the outward normal. The atoms with lines are numbered, and the rest of the species and the slab's nearest atoms follow.", "cell_ang": [[12.576, 0.0, 0.0], [-6.288, 10.891, 0.0], [0.0, 0.0, 21.0]], "atoms": ["Si1 0.00 0.00 0.00", "C2 1.25 -0.69 1.22", "O3 0.46 1.07 -1.16", "H 1.55 -1.70 0.95", "H 2.16 -0.08 1.22", "H 0.85 -0.69 2.23", "C -1.23 0.76 1.19", "H -1.89 1.53 0.78", "H -0.67 1.20 2.03", "H -1.87 -0.02 1.62", "O -0.56 -1.13 -1.09", "Al 1.50 2.21 -2.10", "Al 0.66 -0.38 -2.56", "H -1.84 1.40 -1.34", "O -2.52 0.71 -1.34", "H -1.27 3.54 -0.41", "H -3.79 2.40 -0.46", "O 2.04 -0.91 -1.37", "H 1.62 -3.82 -0.45", "H 2.77 -0.27 -1.30", "O 1.81 0.79 -3.42", "O 3.07 1.76 -1.33", "O 1.10 3.75 -1.24", "O 0.14 2.69 -3.39", "O -1.45 3.30 -1.32", "H 3.23 1.93 -0.40", "O -0.93 0.07 -3.41", "O 1.27 -3.54 -1.30", "H 4.11 -2.65 -0.42", "Al -2.05 -0.85 -2.14", "H -2.75 -2.27 -0.44", "O -4.14 2.68 -1.30", "Al 2.42 -2.45 -2.19", "H -4.85 0.44 -0.43"]}, "run_times": ["the ground state of a slab in VASP, in PBEsol and then r²SCAN and then HSE06, with its answer to a field (161 atoms): 1,070 s on 16 vCPUs (Intel Xeon).", "a core hole of a slab in VASP, in PBEsol and then r²SCAN and then HSE06, 3 runs (161 atoms): 754 to 1,320 s each on 16 vCPUs (AMD EPYC, Intel Xeon)."]}